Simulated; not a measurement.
{"formula": "Zr2ZnAl3", "space_group": "P6_3/mmc", "property": "electric field gradients and quadrupole couplings", "method": {"name": "r²SCAN", "program": "dft", "known_error": "In our tests on 74 crystals, none a known magnet or with a U, 83 quadrupole couplings lay typically 10% from the measured ones, but small ones can be far off, and in four salts with nearly degenerate d orbitals Fe's Mössbauer splittings were mostly 1.6 to 3 times too large."}, "notes": ["The gradients are for atoms at rest. Vzz is the tensor's principal value of largest size. A coupling is the size of eQVzz/h, for the isotope's tabulated quadrupole moment Q (Stone, IAEA, INDC(NDS)-0833, 2021).", "The gradients are those of the magnetic state, whose order, uneven filling of the orbitals or slight distortion can give a site a gradient or an asymmetry that the structure's symmetry forbids. Where it makes a site's atoms differ, the largest is given. An NQR line leaves out the hyperfine field of that order, which would split it."], "caution": "Some of these results are doubtful; see the notes after them.", "structure": {"cell": {"a": 5.297, "c": 8.545}, "sites": [["Zr", "4f", "1/3", "2/3", 0.0682], ["Zn", "2a", 0, 0, 0], ["Al", "6h", 0.8296, 0.6592, 0.25]], "relaxed_in": "r²SCAN", "starting_structure": "a calculated one from the Alexandria database"}, "values": {"sites": {"Zr": {"Vzz_1e21_V_per_m2": -3.08, "asymmetry": 0.0, "isotope": "91Zr", "quadrupole_coupling_size_MHz": 13.1, "highest_NQR_line_MHz": 3.93}, "Zn": {"Vzz_1e21_V_per_m2": 3.57, "asymmetry": 0.0, "isotope": "67Zn", "quadrupole_coupling_size_MHz": 10.5, "highest_NQR_line_MHz": 3.16}, "Al": {"Vzz_1e21_V_per_m2": 0.83, "asymmetry": 0.78, "Vzz_axis": "at right angles to c", "isotope": "27Al", "quadrupole_coupling_size_MHz": 2.96, "highest_NQR_line_MHz": 0.812}}}, "ground_state": {"method": "r²SCAN", "program": "dft", "energy_above_hull_meV_per_atom": 16, "magnetic_order": "ferromagnetic", "kind_of_order_is_decided_in_this_method": false}, "notes_on_the_results": {"notes": ["By Löwdin's projections, Al's p orbital along the axis of Vzz holds 0.75 electrons, and the two across it 0.92 each on average. These counts move charge from anions to cations, so they compare only between sites with like neighbours, and to about 0.03 electron. In our tests an imbalance of under 0.2 electron followed the gradient poorly.", "At Zr and Zn, a coarser mesh of k-points may change the gradient by up to a quarter, or by 0.04 × 10²¹ V/m² where it is small.", "The remaining notes are on the crystal's structure and ground state.", "The crystal lies 16 meV per atom above another structure of this formula, one from the Materials Project in space group R-3m.", "The magnetic order is undecided, since the lowest states are too close to rank with confidence. DFT often gives a metal weak moments that the real one lacks, so this one's may not be real."]}, "run_times": {"this_property": ["r²SCAN single point with electric field gradients, 2 runs (12 atoms, spin-polarised): 23 s (600 k-points) and 33 s (1,152 k-points) on 16 vCPUs (AMD EPYC).", "r²SCAN single point (12 atoms, 600 k-points, spin-polarised): 26 s on 16 vCPUs (AMD EPYC).", "Together these used 22 vCPU-minutes."]}}